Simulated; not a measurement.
{"formula": "Sr3Al3Ge2SbO14", "space_group": "P321", "property": "point defect", "of": {"defect": "Mn on Sb's site"}, "method": {"name": "r²SCAN supercell at one k-point, searched from several starting structures in PBEsol, relaxed in VASP, given its energies by single points in our DFT code, corrected for its size, and set against HSE06's band edges", "program": "VASP 6.6.1 for the supercells' structures, with our DFT code for their energies, our DFT code for the band edges and the permittivity, and pydefect 0.10.1 for the correction", "known_error": "Twenty-nine levels of Ti to Cu, nearly all in tetrahedral semiconductors, were 0.2 eV from measured ones on average, but both in gaps of over 3.5 eV were 0.8 too high; formation energies were 0.5 eV off for Schottky and Frenkel pairs, nearly all in halides, and a like calculation of neutral oxygen vacancies was 0.8 eV off. All those tests but the oxygen vacancies' had VASP's energies for the supercells, and not our DFT code's. The cells weren't relaxed again in our DFT code, which would usually change the energies only slightly. A capture's relaxation and emission peak are more sensitive to that."}, "notes": ["Charges from +2 to −2 were calculated, in a supercell of 69 atoms whose images lie 9.7 Å apart. There, at one mean-value k-point, away from Γ, VASP relaxed 26 defect structures with PBEsol, and then, with r²SCAN, the best at each charge that the defect held. A relaxation stops, often at its first step in the second functional, once it is predicted to gain under 4 meV more in the first or 8 meV in the second, and that gain is counted. One that runs out of steps may have up to 50 meV left. The size correction (after Kumagai and Oba) uses a static permittivity of 9.5 to 12.5 by axis.", "The remaining notes are on the crystal's structure and ground state.", "The gap in r²SCAN is typically 20 to 30% too narrow, by our tests."], "caution": "Some of these results are doubtful; see the notes after them.", "structure": {"cell": {"a": 8.311, "c": 5.051}, "sites": [["Sr", "3e", 0.4259, 0, 0], ["Al", "3f", 0.7512, 0, 0.5], ["Ge", "2d", "1/3", "2/3", 0.4771], ["Sb", "1a", 0, 0, 0], ["O", "2d", "1/3", "2/3", 0.8167], ["O", "6g", 0.0968, 0.2195, 0.7633], ["O", "6g", 0.1586, 0.6998, 0.334]], "relaxed_in": "r²SCAN", "starting_structure": "a calculated one from the Materials Cloud three-dimensional crystals database, as copied in the data set Massive Atomic Diversity"}, "values": {"host_band_gap_eV": 5.47, "stable_charges": [1, 0, -1, -2], "further_charges_may_be_stable": true, "transition_levels": [{"charges": "+1/0", "above_valence_band_eV": 1.04, "below_conduction_band_eV": 4.43}, {"charges": "0/-1", "above_valence_band_eV": 1.5, "below_conduction_band_eV": 3.97}, {"charges": "-1/-2", "above_valence_band_eV": 4.7, "below_conduction_band_eV": 0.77}], "formation_energy_with_fermi_level_at_valence_band_top_eV": {"+1": 0.79, "0": 1.83, "-1": 3.32, "-2": 8.02}, "formation_energy_with_fermi_level_in_mid_gap_eV": 0.59, "growth_for_these_energies": {"favours_the_defect": "most", "chemical_potentials_from_elements_at_0_K_eV": {"Mn": -3.97, "Sb": -3.73}, "in_equilibrium_with": ["O₂ gas at 1000 K and 1 bar", "solid SrAl₁₂O₁₉ from the Materials Project", "solid Sr₂Al₂GeO₇ (structure by analogy)", "solid Sr₃Al₂Ge₄O₁₄ from our own calculations", "solid SrMnO₃ from the Materials Project"]}, "unpaired_electrons": {"+1": null, "0": null, "-1": 3, "-2": 4}, "capture_of_a_carrier": {"charge_before": 0, "captures": "electron", "zero_phonon_line_eV": 3.97, "relaxation_energy_eV": 0.7, "mean_phonon_energy_meV": 82, "huang_rhys_factor": 8.5, "classical_barrier_to_nonradiative_capture_eV": 3.82, "emission_peak_if_radiative_eV": 3.27, "emission_width_at_300_K_eV": 0.59}}, "ground_state": {"method": "r²SCAN", "program": "our DFT code", "energy_above_hull_meV_per_atom": 0, "magnetic_order": "none"}, "notes_on_the_results": {"notes": ["Aligned by the mean electrostatic potential, HSE06's valence-band top lies 0.83 eV below r²SCAN's, and its conduction-band bottom 0.30 eV above r²SCAN's, whose gap is 4.34 eV with the supercell's settings. These values leave out spin–orbit coupling, which hardly changes the ground state's gap. Unless it is said below, a deep level stays put while those edges move, so its depth changes by that edge's shift.", "The formation energies and levels are from single points in our DFT code with r²SCAN, at the same k-point, on the structures that VASP relaxed: the perfect cell's and the defect's at charges of +2, +1, 0, −1 and −2. The elements' energies are our DFT code's too, as the chemical potentials are. The structures, the spins, the orbitals that decide which states count and the relaxation that follows a capture are VASP's. So are r²SCAN's own gap and band edges above, and the energy by which the perfect crystal traps a carrier, which therefore compares only roughly with the energies here.", "At a charge of +2, with four unpaired electrons and 49% of the atoms' spin on one Mn, it has 6 O at 1.78 to 1.95 Å, where Sb had 6 O at 1.98 Å. At a charge of +1, with three unpaired electrons and 63% of the atoms' spin on one Mn, it has 6 O at 1.79 to 1.94 Å, where Sb had 6 O at 1.98 Å. At a charge of 0, with two unpaired electrons and 84% of the atoms' spin on one Mn, it has 6 O at 1.89 Å, where Sb had 6 O at 1.98 Å. At a charge of −1, with three unpaired electrons and 98% of the atoms' spin on one Mn, it has 6 O at 1.92 Å, where Sb had 6 O at 1.98 Å. At a charge of −2, with four unpaired electrons and 96% of the atoms' spin on one Mn, it has 6 O at 1.93 to 2.29 Å, where Sb had 6 O at 1.98 Å.", "At a charge of 0 the defect can capture an electron from the conduction-band bottom, which frees 3.97 eV. The atoms then move, by 1.0 amu^½ Å in mass-weighted distance, and give 0.70 eV to phonons, so the emission peaks at 3.27 eV. Of that relaxation, 0.41 eV is the correction for the cell's size, mostly for the ions' polarisation beyond it. The motion and its forces are only those within the cell. By the forces that set off that motion, the phonons' mean energy is 82 meV, and so the Huang–Rhys factor is 8.5. That makes the band 0.57 eV wide at half its height in the cold, and 0.59 eV at 300 K. The two states' parabolas cross 3.8 eV up, which is the classical barrier to capture without light. Any error in HSE06's gap passes into these energies. Stiff modes rule the phonons' mean energy, so the Huang–Rhys factor is a lower bound. This isn't the light of a transition within Mn's own d or f shells, which wasn't calculated. The electron is taken from its band's edge, though by this method it first traps itself in this crystal, by 0.36 eV, which would lower the zero-phonon line by as much. In our tests in GaN, this method's emission peaks were 0.15 to 0.9 eV too low.", "Where Mn has a partly filled d or f shell, its levels are less sure, since r²SCAN misplaces such a shell. The spin isn't settled, since with two unpaired electrons the charge of +2 lies only about 0.09 eV higher than with four; and with one unpaired electron the charge of +1 lies only about 0.08 eV higher than with three; and with four unpaired electrons the charge of 0 lies only about 0.02 eV higher than with two.", "At a charge of +2, but for the move of the valence-band top to HSE06's, holes are bound hardly more deeply than in the perfect crystal, if at all, and may lie on the host. So that charge isn't counted. Whether a charge more positive than +1 is stable isn't known, since that turns on an energy that this method can't give.", "These numbers aren't settled, and are only for information. With the Fermi level at the valence-band top, the formation energy came out at 0.23 eV at a charge of +2. Counted from the valence-band top, the runs put the level (+2/+1) at 0.57 eV.", "O₂ is taken as no richer than at 1000 K and 1 bar, and all else is at 0 K. With the Fermi level less than 2.14 eV below the conduction-band bottom its energy is below zero, so it would form until it had pushed the Fermi level back.", "Only the nearest neighbours are listed, so longer bonds may be left out. HSE06 often makes so wide a gap too narrow, by a few tenths of an eV or, in the widest, by over 2 eV, so levels may lie further from one edge or both than is given, and one just inside the true gap may be missed. The edges' error also passes into the formation energies of charged states, and of those with a shallow or localised carrier."]}, "run_times": {"this_property": ["Our DFT code, r²SCAN single point (23 atoms, 36 k-points): 21 s on 4 vCPUs (Intel Xeon Platinum 8259CL).", "Our DFT code, HSE06 single point with band energies (23 atoms, 36 k-points, bands at 2 k-points): 74 s on 16 vCPUs (AMD EPYC).", "Our DFT code, r²SCAN single point with band energies (23 atoms, 72 k-points, bands at 4 k-points): 18 s on 4 vCPUs (AMD EPYC).", "Our DFT code, r²SCAN DFPT Γ-point phonons, permittivity and Born charges with their ground state (23 atoms, 36 k-points, further k-points of its own for the field's response): 71 s on 16 vCPUs (AMD EPYC).", "pydefect, finite-size charge corrections, 30 runs: 2 to 3 s each on 4 vCPUs, summing to 69 s.", "Our DFT code, r²SCAN single point, 6 runs (69 atoms, 1 k-point): from 23 s to 1.7 min (both of those: spin-polarised, charged cell) on 4 vCPUs (Intel Xeon), summing to 6.3 min.", "Its runs, timed or not, include those on the perfect crystal, and any on an element, but not those behind its hull of competing phases."]}}